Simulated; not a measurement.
{"material": "amorphous Al₀.₇Si₀.₃O₁.₂N₀.₃ on 4H-SiC", "family": "amorphous insulators on GaN and silicon carbide", "design": {"channel": "4H-SiC", "host": "Al", "guest": "Si", "share": 0.3, "nitrogen": 0.2}, "what": "one cell of amorphous Al₀.₇Si₀.₃O₁.₂N₀.₃", "formula": "Al35N15O60Si15", "method": "Quenched from the melt with the learned potential PET-MAD, which also gave the vibrations, and relaxed with its cell in r²SCAN (our DFT code). The gap with vibrations is from one snapshot, so its difference from the gap at rest is noisy. A gap is at Γ. It passes over one filled level for every 20 anions, and up to as many empty ones that are spread over fewer than ten atoms. Our DFT code is version 0.2.0, and VASP is version 6.6.1, in our patched build r10. PET-MAD gives forces in two ways, as the gradient of its energy and by a quicker direct prediction, which needn't agree with it. This cell was quenched with the gradient, and the glasses in the method's own check against measurements with the direct forces. The optical permittivity is from r²SCAN in VASP.", "check_against_measurements": {"summary": "Barriers for holes were compared with 18 photoemission values from three groups, mostly of simple oxides on GaN. A change of insulator within one group's values was 0.63 eV off, against 1.03 eV for predicting no change, but among the metal oxides alone it was hardly better than predicting no change. Barriers for electrons failed the same check (1.6 eV off, no better than no change), and oxynitrides, the interface's own dipole and the other properties are unchecked.", "properties": {"barrier for holes": {"bar": "missed, with an error in a change of 0.63 eV, where 0.5 was allowed and predicting no change gives 1.03", "least_change_taken_as_resolved": "0.65 eV"}}, "failed": {"barrier for electrons": "an error in a change of 1.63 eV, against a bar of 0.50 and 1.60 for predicting no change"}}, "known_limit": "Against 12 measured cases on GaN and SiC, ten of this method's conduction edges were within about 0.8 eV, as often high as low. MgO's was about 3 eV too low, and that of an oxide of Al and Ti 1.5 eV too high. So a change in the barrier for electrons between insulators was no better than predicting none.", "caveats": ["By our own rule, a cell is partly crystallised if its cations' strongest Bragg peak is over half a perfect crystal's. Glassy ones have 0.15 to 0.4 of it, and some lie between.", "The hybrid's gaps of these glasses can miss those of real films by about 2 eV either way. Silica's is 9.9 eV against a measured 8.9 (Afanas'ev and Stesmans, 2000), and MgO's barriers on GaN are 2.3 eV for holes and 0.1 for electrons, against a measured 1.2 and 2.8 (Supardan and colleagues, 2019)."], "quench_ps": 14.4, "partly_crystallised": false, "density_g_cm3": 2.739, "optical_permittivity_zz": 2.732, "gap_ev": {"r2scan": 4.254, "hse06": 5.264, "dielectric_dependent_pbe0": 7.064, "dielectric_dependent_pbe0_with_vibrations": 6.806}, "cations": {"Al": {"anions_around": 4.286, "median_bond_angstrom": 1.821}, "Si": {"anions_around": 4.0, "median_bond_angstrom": 1.665}}, "largest_force_left_ev_angstrom": 0.023, "structure_from_learned_potential": {"lattice_angstrom": [[11.556, 0.0, 0.0], [0.0, 11.556, 0.0], [0.0, 0.0, 11.556]], "sites_fractional": [["Al", 0.828, 0.0339, 0.0586], ["O", 0.997, 0.4738, 0.9746], ["O", 0.6559, 0.2607, 0.5655], ["O", 0.5086, 0.9115, 0.6719], ["Al", 0.4489, 0.5048, 0.3415], ["N", 0.3962, 0.7712, 0.5199], ["O", 0.0546, 0.4834, 0.6066], ["Al", 0.1041, 0.6856, 0.4814], ["O", 0.8242, 0.1627, 0.4544], ["Si", 0.7461, 0.2947, 0.4698], ["Al", 0.8087, 0.889, 0.8274], ["O", 0.8356, 0.932, 0.433], ["O", 0.0113, 0.6664, 0.8234], ["Al", 0.2184, 0.7758, 0.0295], ["N", 0.3932, 0.4768, 0.8576], ["Si", 0.3134, 0.8496, 0.4325], ["O", 0.9963, 0.3241, 0.371], ["N", 0.455, 0.0725, 0.1508], ["O", 0.285, 0.1293, 0.3399], ["O", 0.1029, 0.2663, 0.0041], ["N", 0.9367, 0.6759, 0.1018], ["Al", 0.678, 0.6049, 0.2123], ["O", 0.4962, 0.56, 0.4838], ["Si", 0.8884, 0.7799, 0.2001], ["O", 0.445, 0.2725, 0.6328], ["Al", 0.5105, 0.8459, 0.2552], ["O", 0.8288, 0.3934, 0.5214], ["O", 0.6123, 0.9449, 0.3225], ["Si", 0.4939, 0.5514, 0.7768], ["O", 0.5365, 0.7155, 0.3279], ["Al", 0.1962, 0.0808, 0.4659], ["Al", 0.6686, 0.1454, 0.877], ["O", 0.6675, 0.0067, 0.5511], ["Al", 0.9884, 0.895, 0.4232], ["Al", 0.6531, 0.3757, 0.2213], ["O", 0.9093, 0.4213, 0.766], ["Si", 0.4808, 0.0166, 0.7587], ["Al", 0.3123, 0.2038, 0.6602], ["O", 0.6067, 0.6018, 0.8441], ["O", 0.0738, 0.5689, 0.3776], ["Al", 0.5867, 0.2815, 0.6946], ["Al", 0.9776, 0.1983, 0.4459], ["Al", 0.8077, 0.3766, 0.8738], ["O", 0.2156, 0.8466, 0.7416], ["O", 0.698, 0.2883, 0.8125], ["Al", 0.0539, 0.6445, 0.2231], ["O", 0.994, 0.2434, 0.5925], ["Al", 0.2965, 0.2779, 0.3904], ["O", 0.3525, 0.0611, 0.7155], ["Al", 0.3121, 0.0277, 0.2228], ["O", 0.0451, 0.0568, 0.4289], ["O", 0.7248, 0.862, 0.7126], ["N", 0.1778, 0.6678, 0.6237], ["O", 0.204, 0.3747, 0.3239], ["Si", 0.1799, 0.5263, 0.6531], ["O", 0.2562, 0.9523, 0.5018], ["Al", 0.7053, 0.8012, 0.0798], ["O", 0.974, 0.0806, 0.0294], ["Al", 0.4522, 0.9464, 0.0317], ["O", 0.3499, 0.2357, 0.0304], ["O", 0.9601, 0.8675, 0.8088], ["O", 0.239, 0.472, 0.0328], ["Al", 0.8971, 0.516, 0.0918], ["O", 0.4289, 0.6605, 0.7211], ["Al", 0.4423, 0.4222, 0.5636], ["N", 0.3573, 0.8733, 0.2907], ["Al", 0.9987, 0.1236, 0.6873], ["Al", 0.942, 0.3857, 0.6177], ["O", 0.3217, 0.8784, 0.0526], ["O", 0.7031, 0.3087, 0.342], ["O", 0.7849, 0.5127, 0.9467], ["O", 0.8458, 0.8911, 0.1118], ["N", 0.5755, 0.8825, 0.1097], ["O", 0.7688, 0.0259, 0.9099], ["O", 0.0223, 0.8053, 0.5482], ["N", 0.2981, 0.4449, 0.6284], ["O", 0.7345, 0.097, 0.1523], ["N", 0.9915, 0.7918, 0.301], ["O", 0.5764, 0.1219, 0.753], ["O", 0.5705, 0.1727, 0.9812], ["O", 0.8642, 0.2804, 0.9813], ["Si", 0.5169, 0.7028, 0.4722], ["Al", 0.9588, 0.7571, 0.9442], ["N", 0.7812, 0.762, 0.9313], ["Si", 0.2744, 0.543, 0.9198], ["Si", 0.4766, 0.2049, 0.0794], ["Si", 0.9797, 0.2059, 0.9567], ["O", 0.2413, 0.2154, 0.5251], ["O", 0.1323, 0.0627, 0.6626], ["O", 0.1823, 0.7019, 0.159], ["Si", 0.633, 0.8811, 0.6138], ["Si", 0.2952, 0.3995, 0.7712], ["O", 0.6472, 0.6511, 0.0656], ["O", 0.418, 0.3698, 0.4142], ["O", 0.1784, 0.0328, 0.1568], ["O", 0.5786, 0.5032, 0.2644], ["O", 0.7689, 0.479, 0.1744], ["O", 0.4707, 0.9709, 0.8865], ["O", 0.1918, 0.0562, 0.9097], ["O", 0.5399, 0.302, 0.157], ["O", 0.2702, 0.6792, 0.9296], ["Al", 0.7103, 0.8385, 0.3809], ["Al", 0.0186, 0.5143, 0.8308], ["O", 0.0838, 0.8468, 0.9985], ["N", 0.2605, 0.2634, 0.7949], ["Si", 0.7059, 0.6312, 0.9354], ["N", 0.1763, 0.495, 0.8061], ["Al", 0.1073, 0.415, 0.0641], ["O", 0.984, 0.1783, 0.8235], ["Al", 0.6092, 0.0274, 0.1899], ["Al", 0.3187, 0.7437, 0.6604], ["Al", 0.2394, 0.2051, 0.937], ["Al", 0.2867, 0.7184, 0.2651], ["N", 0.6396, 0.7756, 0.5127], ["N", 0.0318, 0.4745, 0.1894], ["O", 0.5456, 0.4506, 0.6863], ["O", 0.8818, 0.041, 0.6362], ["O", 0.2057, 0.7586, 0.3931], ["Al", 0.2177, 0.9969, 0.7662], ["N", 0.7513, 0.746, 0.2498], ["Si", 0.0762, 0.4286, 0.3225], ["O", 0.3449, 0.5865, 0.281], ["Al", 0.114, 0.9948, 0.0315], ["Al", 0.067, 0.7797, 0.7123], ["Si", 0.7991, 0.0382, 0.5261]]}, "structure_after_r2scan": {"lattice_angstrom": [[11.637, -0.205, 0.073], [-0.205, 11.315, -0.105], [0.073, -0.105, 11.68]], "sites_fractional": [["Al", 0.8235, 0.0403, 0.0595], ["O", 0.0002, 0.4775, 0.9741], ["O", 0.6515, 0.2601, 0.5639], ["O", 0.5093, 0.906, 0.6794], ["Al", 0.4552, 0.5058, 0.3409], ["N", 0.3946, 0.7787, 0.5207], ["O", 0.0583, 0.4854, 0.6019], ["Al", 0.1047, 0.6771, 0.4863], ["O", 0.8245, 0.159, 0.4587], ["Si", 0.7467, 0.2908, 0.4719], ["Al", 0.8112, 0.8919, 0.8311], ["O", 0.8314, 0.9238, 0.435], ["O", 0.0119, 0.6678, 0.8229], ["Al", 0.2157, 0.7815, 0.0359], ["N", 0.3922, 0.4845, 0.8543], ["Si", 0.3113, 0.8473, 0.4314], ["O", 0.9934, 0.3175, 0.3657], ["N", 0.4577, 0.0721, 0.149], ["O", 0.2861, 0.128, 0.325], ["O", 0.1027, 0.2697, 0.0002], ["N", 0.9354, 0.6774, 0.1018], ["Al", 0.6862, 0.5995, 0.2053], ["O", 0.4899, 0.5619, 0.4849], ["Si", 0.8881, 0.7838, 0.1996], ["O", 0.4379, 0.266, 0.629], ["Al", 0.5083, 0.8461, 0.2573], ["O", 0.8326, 0.3914, 0.5239], ["O", 0.6125, 0.9489, 0.3238], ["Si", 0.4952, 0.5569, 0.773], ["O", 0.5418, 0.7245, 0.338], ["Al", 0.1972, 0.0776, 0.4424], ["Al", 0.666, 0.1493, 0.8765], ["O", 0.672, 0.0082, 0.5639], ["Al", 0.983, 0.8882, 0.4272], ["Al", 0.6574, 0.3704, 0.227], ["O", 0.915, 0.4193, 0.7647], ["Si", 0.4768, 0.0133, 0.7637], ["Al", 0.2995, 0.1922, 0.6558], ["O", 0.6085, 0.6071, 0.8414], ["O", 0.068, 0.5661, 0.3767], ["Al", 0.5797, 0.2787, 0.6915], ["Al", 0.9782, 0.1948, 0.4466], ["Al", 0.8092, 0.3761, 0.8688], ["O", 0.2141, 0.8479, 0.7462], ["O", 0.6979, 0.29, 0.8064], ["Al", 0.0484, 0.6477, 0.2257], ["O", 0.9984, 0.2432, 0.5909], ["Al", 0.2941, 0.2779, 0.3822], ["O", 0.3523, 0.0554, 0.7212], ["Al", 0.3092, 0.0157, 0.208], ["O", 0.0434, 0.0524, 0.4264], ["O", 0.723, 0.8615, 0.7219], ["N", 0.1822, 0.6705, 0.6242], ["O", 0.2013, 0.3752, 0.3214], ["Si", 0.1828, 0.5268, 0.653], ["O", 0.2472, 0.9514, 0.4945], ["Al", 0.7053, 0.8008, 0.0835], ["O", 0.9704, 0.0845, 0.0278], ["Al", 0.4574, 0.9448, 0.0343], ["O", 0.351, 0.236, 0.0329], ["O", 0.9616, 0.8719, 0.81], ["O", 0.2397, 0.4768, 0.0278], ["Al", 0.8997, 0.5137, 0.0895], ["O", 0.4333, 0.667, 0.7175], ["Al", 0.439, 0.4169, 0.5615], ["N", 0.3561, 0.8693, 0.291], ["Al", 0.0066, 0.1235, 0.685], ["Al", 0.9444, 0.3854, 0.6172], ["O", 0.3209, 0.888, 0.0681], ["O", 0.7069, 0.3038, 0.3448], ["O", 0.7868, 0.5139, 0.9398], ["O", 0.8456, 0.8973, 0.1157], ["N", 0.5757, 0.8804, 0.1123], ["O", 0.7654, 0.0305, 0.9125], ["O", 0.0207, 0.7974, 0.5481], ["N", 0.2979, 0.4449, 0.6278], ["O", 0.7324, 0.107, 0.1522], ["N", 0.9901, 0.7922, 0.2992], ["O", 0.5719, 0.1226, 0.7563], ["O", 0.5708, 0.1827, 0.9808], ["O", 0.8645, 0.2817, 0.9758], ["Si", 0.5134, 0.7071, 0.4786], ["Al", 0.9578, 0.7589, 0.9439], ["N", 0.7846, 0.7651, 0.9348], ["Si", 0.276, 0.5503, 0.9171], ["Si", 0.4765, 0.2066, 0.0804], ["Si", 0.9793, 0.2083, 0.9517], ["O", 0.2398, 0.2107, 0.5149], ["O", 0.1439, 0.0737, 0.6732], ["O", 0.1809, 0.7001, 0.1609], ["Si", 0.6347, 0.8798, 0.6233], ["Si", 0.2959, 0.4007, 0.7685], ["O", 0.6491, 0.6448, 0.0635], ["O", 0.4172, 0.3685, 0.4103], ["O", 0.1684, 0.0278, 0.1614], ["O", 0.5902, 0.5031, 0.2742], ["O", 0.7711, 0.4716, 0.1678], ["O", 0.4673, 0.9669, 0.8903], ["O", 0.1895, 0.0586, 0.9169], ["O", 0.5379, 0.3046, 0.1635], ["O", 0.2727, 0.6892, 0.9329], ["Al", 0.6985, 0.8315, 0.3803], ["Al", 0.0224, 0.5147, 0.8319], ["O", 0.0835, 0.8473, 0.9994], ["N", 0.2623, 0.262, 0.7943], ["Si", 0.7079, 0.6309, 0.9331], ["N", 0.178, 0.4978, 0.8044], ["Al", 0.1078, 0.4196, 0.062], ["O", 0.983, 0.1765, 0.8205], ["Al", 0.609, 0.0323, 0.1939], ["Al", 0.3219, 0.7497, 0.6621], ["Al", 0.2419, 0.2114, 0.9376], ["Al", 0.2865, 0.7104, 0.2639], ["N", 0.6388, 0.7746, 0.5205], ["N", 0.0302, 0.4728, 0.1877], ["O", 0.5416, 0.4516, 0.6832], ["O", 0.8932, 0.0337, 0.63], ["O", 0.2079, 0.7457, 0.3939], ["Al", 0.2162, 0.9989, 0.776], ["N", 0.7505, 0.7459, 0.2471], ["Si", 0.0736, 0.4259, 0.3183], ["O", 0.3587, 0.5855, 0.2713], ["Al", 0.105, 0.0001, 0.0346], ["Al", 0.068, 0.7788, 0.7131], ["Si", 0.8025, 0.0321, 0.5288]]}, "run_times": ["r²SCAN and HSE06 on the channel's crystal in our DFT code (8 atoms): 8 s on 16 vCPUs (Intel Xeon).", "melt and quench of the insulator on the channel with PET-MAD, 10 runs (294 atoms): 1,476 to 3,070 s each on 16 vCPUs (AMD EPYC).", "r²SCAN relaxation of the stack in our DFT code, 10 runs (390 atoms): 144 to 233 s each on 16 vCPUs (AMD EPYC, Intel Xeon).", "melt, quench and vibrations of the glass with PET-MAD, on its energy's gradient, 6 runs (125 atoms): 3,963 to 4,292 s each on 4 vCPUs (AMD EPYC).", "r²SCAN relaxation of the glass in our DFT code, 6 runs (125 atoms): 87 to 322 s each on 16 vCPUs (AMD EPYC).", "levels of the glass in our DFT code, once with HSE06 and twice with dielectric-dependent PBE0, 6 runs (125 atoms): 143 to 251 s each on 16 vCPUs (AMD EPYC, Intel Xeon)."]}